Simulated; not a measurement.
{"reaction": "In(CH2Ph)Cl2 → InCl2 + CH2Ph", "what": "Loss of CH2Ph from (benzyl)dichloroindium as a radical, in the gas", "ligands": {"CH2Ph": "benzyl"}, "about": "Each species is calculated as one uncharged molecule in vacuum, in its lowest form found, whatever its form in a real solid, liquid or vapour. Molecules are chosen to fill series, and some have never been made.", "series": ["Loss of CH2Ph from M(CH2Ph)Cl2 as a radical, in the gas", "Loss of X from InCl2X as a radical, in the gas"], "method": {"program": "The DFT code, in Gaussian basis sets, with all electrons and scalar relativity (X2C).", "structures": "Shapes, conformers and spins were searched with the learned potential OrbMol-v2. The lowest few of each spin were then relaxed in PBE0-D3(BJ), which also gave the harmonic vibrations. That used x2c-TZVPPall on C and H, and the energies' basis on other atoms.", "energies": "Single points on those structures, each with a search for lower electronic states, in x2c-TZVPPall (quadruple zeta from K on) with added diffuse functions, and with no counterpoise correction. Open shells are unrestricted, and so is a singlet where that lowers it. Each species has the spin that is lowest in ωB97M-V, which is the main method. ωB97M(2) is a double hybrid.", "CCSD(T)": "On restricted Hartree–Fock orbitals, in x2c-TZVPPall, plus MP2's change on going to x2c-QZVPPall with added diffuse functions. Hf to Hg instead have cc-pwCVTZ-PP and cc-pwCVQZ-PP, with core potentials. The valence is correlated, with any shells just under it, and the rest is frozen. It isn't extrapolated to a complete basis.", "thermal_terms": "An ideal gas at 1 bar, of rigid rotors with PBE0-D3(BJ)'s unscaled harmonic vibrations. The entropy of modes under about 100 cm⁻¹ is damped by Grimme's formula. Only one conformer counts, so entropies and free energies of floppy molecules are rough. All the methods share these terms, and the spin–orbit shift.", "charges_and_bond_orders": "Intrinsic charges and spin populations come from the DFT code's own form of intrinsic atomic orbitals, and bond orders are Wiberg–Mayer indices in similar orbitals.", "spin_orbit_coupling": "Its shift is that of self-consistent two-component PBE0, in a triple-zeta basis with spin–orbit core potentials on heavy atoms. A light degenerate radical has its first-order lowering instead, and a free F, Cl or Br atom has its hydride's shift plus that lowering (an atom's from the DFT code's built-in PBE atom)."}, "check_against_measurements": "This reaction counts as unchecked, as the check had too few cases like it. On 36 measured main-group bond enthalpies (nearly all to H, halogens or alkyls, and none of them to Ga or In), ωB97M-V is off by a mean of 10 kJ/mol (3.1%), and passes the marks that were set beforehand.", "check_of_the_search": "Of 139 random reactions that were searched again, with 2.5 times the effort and other random starts, 0 of 263 species and 2 of 32 saddles came out over 4 kJ/mol lower. The largest fall in a barrier was 41 kJ/mol (13%). The reaction enthalpies moved by a mean of 0.1 kJ/mol (0.04%). That leaves out 1 whose repeat hadn't ended.", "products_less_reactants": {"enthalpy_at_298_K_kJ_per_mol": {"ωB97M-V": 209.8, "PBE0-D3(BJ)": 197.5, "r²SCAN-D4": 180.9, "ωB97M(2)": 215.7, "CCSD(T)": 212.5}, "agreement": "The 5 values agree on its sign. They span 35 kJ/mol, or 17% of ωB97M-V's.", "its_parts_kJ_per_mol": {"ωB97M-V electronic energy": 220.1, "spin–orbit shift": 0.2, "PBE0-D3(BJ) zero-point energy": -9.7, "heating to 298 K": -0.7}, "PBE0-D3(BJ)_entropy_at_298_K_J_per_mol_K": 171, "ωB97M-V_Gibbs_energy_at_1_bar_kJ_per_mol": {"298 K": 159, "500 K": 120, "700 K": 82}, "D3(BJ)_dispersion's_part_of_PBE0's_value_kJ_per_mol": 12.2}, "the_broken_bond_in_PBE0-D3(BJ)": {"ligand": "CH2Ph", "distances_Å": {"In–C": 2.156}, "bond_order": 0.81, "relaxed_force_constant_N_per_m": 179, "ligand's_intrinsic_charge_e": -0.21, "ligand's_Bader_charge_e": -0.25, "electronic_energy_to_part_the_unrelaxed_fragments_kJ_per_mol": 252, "their_relaxation_afterwards_kJ_per_mol": {"the rest": -2, "the ligand": -43}}, "ceilings_on_the_rate": {"method": "A rough ceiling, as no path was searched: the equilibrium constant, times the rate at which the two products would rejoin if every collision of hard spheres 5 Å across did so, and at most kT/h. A barrier to rejoining, a change of spin or the need to line up makes the real rate lower, perhaps by powers of ten. It's the forward rate alone, in the high-pressure limit, so a small molecule at a reactor's pressure can be far slower, and a surface far faster. The rates aren't checked against measurements, and an error of 10 kJ/mol changes one 8-fold at 300 °C. The methods share their entropies, whose error can be tenfold too, and isn't in the spread.", "200 °C": {"log10_of_the_rate_per_s": {"ωB97M-V": -4.2, "PBE0-D3(BJ)": -2.8, "r²SCAN-D4": -1.0, "ωB97M(2)": -4.8, "CCSD(T)": -4.5}, "spread_across_methods_in_powers_of_ten": 3.8, "in_ωB97M-V": {"set_by": "the products' parting", "ΔH_kJ_per_mol": 208, "log10_of_the_prefactor_of_exp(−ΔH/RT)_per_s": 18.8}}, "300 °C": {"log10_of_the_rate_per_s": {"ωB97M-V": 0.0, "PBE0-D3(BJ)": 1.1, "r²SCAN-D4": 2.6, "ωB97M(2)": -0.6, "CCSD(T)": -0.3}, "spread_across_methods_in_powers_of_ten": 3.2, "in_ωB97M-V": {"set_by": "the products' parting", "ΔH_kJ_per_mol": 207, "log10_of_the_prefactor_of_exp(−ΔH/RT)_per_s": 18.9}}, "400 °C": {"log10_of_the_rate_per_s": {"ωB97M-V": 2.9, "PBE0-D3(BJ)": 3.8, "r²SCAN-D4": 5.1, "ωB97M(2)": 2.4, "CCSD(T)": 2.7}, "spread_across_methods_in_powers_of_ten": 2.7, "in_ωB97M-V": {"set_by": "the products' parting", "ΔH_kJ_per_mol": 206, "log10_of_the_prefactor_of_exp(−ΔH/RT)_per_s": 18.9}}}, "species": [{"species": "In(CH2Ph)Cl2", "name": "(benzyl)dichloroindium", "formula": "C7H7Cl2In", "spin": "singlet", "starts_relaxed": {"by the learned potential": 32, "by DFT, until clearly higher": 3}, "in_PBE0-D3(BJ)": {"bonds_to_the_centre": [{"ligand": "CH2Ph", "count": 1, "distances_Å": {"In–C": 2.156}, "bond_order": 0.81, "relaxed_force_constant_N_per_m": 179, "ligand's_intrinsic_charge_e": -0.21}, {"ligand": "Cl", "count": 2, "distances_Å": {"In–Cl": 2.327}, "bond_order": 0.89, "relaxed_force_constant_N_per_m": 199, "ligand's_intrinsic_charge_e": -0.38}], "angles_degrees": {"C–In–Cl": [123, 124], "Cl–In–Cl": [113]}, "centre's_charge_e": {"intrinsic": 0.98, "Bader": 1.45}, "dipole_moment_D": 3.8, "highest_filled_level_eV": -7.03, "orbital_gap_eV": 5.03, "zero_point_energy_kJ_per_mol": 316.3, "entropy_at_298_K_J_per_mol_K": 454, "strongest_harmonic_infrared_bands_[cm⁻¹,km/mol]": [[348, 49], [365, 70], [719, 37], [781, 30], [1536, 22]], "atoms_Å": "In 0.000 0.000 0.000; C 1.789 -2.451 -2.104; C 1.533 -3.611 -2.816; C 0.617 -3.604 -3.858; C -0.039 -2.426 -4.182; C 0.217 -1.266 -3.471; C 1.138 -1.259 -2.423; C 1.397 -0.016 -1.642; H 2.504 -2.466 -1.288; H 2.052 -4.525 -2.555; H 0.416 -4.512 -4.413; H -0.755 -2.409 -4.995; H -0.302 -0.349 -3.730; H 2.397 0.010 -1.213; H 1.221 0.888 -2.222; Cl -2.147 0.885 -0.141; Cl 0.403 -1.055 2.035"}}, {"species": "InCl2", "name": "indium dichloride", "formula": "Cl2In", "spin": "doublet", "⟨S²⟩_in_ωB97M-V": 0.755, "starts_relaxed": {"by the learned potential": 8, "by DFT, until clearly higher": 3}, "in_PBE0-D3(BJ)": {"bonds_to_the_centre": [{"ligand": "Cl", "count": 2, "distances_Å": {"In–Cl": 2.352}, "bond_order": 0.95, "relaxed_force_constant_N_per_m": 178, "ligand's_intrinsic_charge_e": -0.36}], "angles_degrees": {"Cl–In–Cl": [119]}, "centre's_charge_e": {"intrinsic": 0.72, "Bader": 1.12}, "centre's_intrinsic_spin_population": 0.67, "dipole_moment_D": 2.57, "highest_filled_level_eV": -7.11, "orbital_gap_eV": 2.65, "zero_point_energy_kJ_per_mol": 4.5, "entropy_at_298_K_J_per_mol_K": 312, "strongest_harmonic_infrared_bands_[cm⁻¹,km/mol]": [[320, 19], [349, 82]], "atoms_Å": "In 0.000 0.000 0.000; Cl -2.211 -0.617 0.513; Cl 1.285 -1.389 -1.397"}}, {"species": "CH2Ph", "name": "benzyl radical", "formula": "C7H7", "smiles": "[CH2]c1ccccc1", "spin": "doublet", "⟨S²⟩_in_ωB97M-V": 0.791}], "run_times": ["search over shapes, conformers and spins, with the learned potential OrbMol-v2, 3 runs (3 to 17 atoms): 12 to 81 s each on 4 vCPUs (AMD EPYC).", "PBE0-D3(BJ) relaxations and vibrations, in the DFT code (17 atoms): 715 s on 8 vCPUs (AMD EPYC).", "single points in four functionals, with PBE0's charges and bond orders, in the DFT code (17 atoms): 171 s on 8 vCPUs (AMD EPYC).", "PBE0-D3(BJ) relaxations and vibrations, in the DFT code, 2 runs (3 to 14 atoms): 91 to 102 s each on 4 vCPUs (AMD EPYC).", "single points in four functionals, with PBE0's charges and bond orders, in the DFT code, 2 runs (3 to 14 atoms): 43 to 86 s each on 4 vCPUs (AMD EPYC).", "PBE0 single points without and with spin–orbit coupling, in the DFT code (17 atoms): 15 s on 8 vCPUs (AMD EPYC).", "CCSD(T) in a triple-zeta basis, and MP2 in a quadruple-zeta one, in the DFT code (17 atoms): 370 s on 32 vCPUs (AMD EPYC).", "PBE0 single points without and with spin–orbit coupling, in the DFT code, 2 runs (3 to 14 atoms): 23 to 39 s each on 4 vCPUs (AMD EPYC).", "CCSD(T) in a triple-zeta basis, and MP2 in a quadruple-zeta one, in the DFT code (3 atoms): 14 s on 8 vCPUs (AMD EPYC).", "CCSD(T) in a triple-zeta basis, and MP2 in a quadruple-zeta one, in the DFT code (14 atoms): 287 s on 16 vCPUs (AMD EPYC).", "PBE0-D3(BJ) single points of the two unrelaxed fragments, in the DFT code (3 atoms): 7 s on 8 vCPUs (AMD EPYC)."]}